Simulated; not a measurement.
{"material": "amorphous Ta₃₉La₂₆Zr₂₂Hf₁₃ oxide", "family": "amorphous high-κ oxides", "design": {"base": "Ta", "second": "Hf", "second_percent": 13, "third": "La", "third_percent": 26, "fourth": "Zr", "fourth_percent": 22, "nitrogen": 0}, "nominal_atomic_percent": {"Hf": 4.24, "La": 8.48, "O": 67.37, "Ta": 12.72, "Zr": 7.18}, "method": "One cell of this glass, which learned potentials quenched from the melt and DFT then relaxed. One cell's values scatter about the glass's. Springs kept the hot anions from pairing. So fast a quench leaves more disorder than a real glass has, and the composition may really crystallise or unmix. VASP then calculated the cells in r²SCAN+rVV10 at one k-point, without spin. A cell counts as relaxed if no force is over 0.15 eV/Å. A learned potential proposes how the ions follow a strain or a field, and directions in which it slides are pinned. That can leave one cell's modulus a fifth too high. The moduli are Voigt's averages, an upper bound. Neighbours are counted within 1.32 times the cation's usual distance to its three nearest anions, and their means are over the cations. The mean bond length averages each kind of bond's median. The formation energy is from the elements' crystals and molecules, whose runs had their own cutoff and k-meshes, with no correction. The electrons' responses are plain r²SCAN's. The spectrum is of independent electrons on a finer mesh, with the empty bands raised by HSE06's shift. Tauc's line is fitted where α is 30,000 to 200,000 per cm, and no gap is given where it ends well below the cells' lowest transitions. The index is at 633 nm, from ε∞ in a finite field, with that spectrum's dispersion.", "check_against_measurements": {"summary": "Against measurements on dense films and bulk glasses of oxides and oxynitrides, this method's mean error, and its root-mean-square error in a change, were: density 1% low and 5% (45 cases); Young's modulus 18% low and 21% (29 cases); index 1% high and 3% (34 cases); dielectric constant κ 3% low and 37% (76 cases); Tauc gap 13% low and 23% (31 cases, and 1 with no value). Over amorphous materials of all sorts, they were 1% high and 2% for 50 bond lengths, and 1% high and 13% for 53 coordination numbers. No formation energy or thermal conductivity was compared.", "properties": {"density": {"bar": "met", "least_change_taken_as_resolved": "12%"}, "Young's modulus": {"bar": "missed, with an error in a change of 21% (23% among films), against a bar of 11% and 64% for predicting no change", "least_change_taken_as_resolved": "26%"}, "refractive index": {"bar": "missed, with an error in a change of 4.1% among films, against a bar of 3.5% and 19% for predicting no change", "least_change_taken_as_resolved": "7%"}, "dielectric constant κ": {"bar": "missed, with an error in a change of 37% (45% among films), against a bar of 15% and 90% for predicting no change", "least_change_taken_as_resolved": "57%"}, "Tauc gap": {"bar": "missed, with an error in a change of 23%, against a bar of 9% and 39% for predicting no change", "least_change_taken_as_resolved": "26%"}, "mean bond length": {"bar": "missed, with an error in a change of 2.7% among films, against a bar of 2% and 22% for predicting no change", "least_change_taken_as_resolved": "4%"}, "mean coordination number": {"bar": "missed, with an error in a change of 13% (15% among films), against a bar of 10% and 69% for predicting no change", "least_change_taken_as_resolved": "17%"}}}, "atoms_in_the_cell": {"Hf": 4, "La": 9, "O": 68, "Ta": 13, "Zr": 7}, "density_g_per_cm3": 7.198, "youngs_modulus_gpa": 106.229, "mean_coordination": 6.455, "mean_bond_length_angstrom": 2.198, "formation_energy_ev_per_atom": -3.453, "bulk_modulus_gpa": 91.159, "shear_modulus_gpa": 40.676, "failures": [], "structure_from_the_learned_potential": {"cubic_cell_side_angstrom": 11.233, "positions_angstrom": {"Hf": [[6.468, 3.218, 6.329], [3.74, 0.499, 6.683], [3.364, 1.084, 2.915], [3.101, 3.649, 5.851]], "La": [[7.585, 8.594, 1.775], [1.844, 1.29, 11.069], [5.75, 6.788, 10.384], [0.502, 2.831, 3.102], [2.669, 8.049, 1.33], [7.379, 0.744, 2.87], [10.82, 9.178, 6.25], [2.566, 8.892, 8.757], [10.485, 6.059, 1.168]], "O": [[4.711, 2.166, 6.404], [9.055, 10.307, 2.326], [6.221, 0.487, 9.761], [0.132, 9.837, 4.169], [5.163, 7.625, 1.548], [7.625, 4.753, 5.532], [1.65, 10.192, 6.947], [6.335, 10.505, 1.326], [3.302, 4.218, 7.78], [0.198, 6.929, 5.684], [9.085, 2.322, 9.866], [6.78, 4.246, 7.958], [9.953, 3.945, 7.979], [7.205, 6.229, 1.35], [6.525, 7.687, 6.5], [8.762, 8.593, 5.333], [3.967, 8.291, 5.167], [11.128, 11.22, 0.54], [10.265, 8.695, 8.839], [7.214, 4.676, 10.437], [2.032, 1.783, 6.679], [7.893, 1.744, 7.208], [9.33, 6.25, 7.106], [3.603, 5.688, 2.502], [0.853, 4.646, 9.08], [5.019, 4.569, 5.759], [1.498, 5.596, 0.872], [5.164, 4.66, 0.837], [3.083, 0.285, 8.586], [3.607, 9.881, 2.594], [9.402, 8.267, 11.204], [4.129, 9.309, 10.569], [9.928, 3.407, 4.693], [9.109, 10.63, 10.111], [6.033, 6.644, 4.195], [5.23, 10.432, 6.265], [1.061, 4.356, 5.862], [7.572, 2.471, 4.616], [6.376, 9.497, 3.992], [9.813, 5.071, 10.397], [8.882, 6.096, 3.737], [6.587, 4.29, 2.927], [0.633, 2.013, 9.132], [1.405, 0.635, 2.442], [10.586, 0.534, 6.919], [3.008, 5.733, 5.205], [1.56, 6.692, 8.039], [10.194, 1.086, 3.627], [2.77, 2.62, 4.128], [1.249, 8.419, 10.602], [0.329, 5.17, 3.184], [4.005, 0.621, 0.697], [0.8, 10.66, 9.446], [8.243, 11.189, 5.157], [6.827, 8.952, 10.574], [7.767, 7.031, 9.058], [0.118, 8.974, 1.527], [6.96, 2.211, 0.97], [4.188, 6.767, 8.098], [1.694, 7.626, 3.366], [5.189, 0.64, 3.53], [0.163, 3.041, 0.398], [3.456, 6.289, 10.609], [8.938, 4.008, 1.906], [2.766, 2.884, 1.625], [2.922, 3.801, 10.343], [7.857, 10.016, 7.944], [3.144, 11.194, 4.798]], "Ta": [[8.443, 8.802, 9.411], [2.683, 5.392, 9.016], [10.926, 10.644, 2.599], [5.272, 10.728, 11.084], [5.495, 6.015, 2.528], [10.942, 9.563, 10.823], [1.05, 0.613, 7.851], [7.123, 4.014, 0.949], [10.688, 3.381, 9.926], [1.341, 6.202, 4.39], [3.088, 4.566, 0.826], [4.48, 9.85, 4.232], [8.442, 4.239, 3.828]], "Zr": [[8.063, 0.787, 9.055], [9.304, 1.546, 5.585], [8.375, 5.072, 8.725], [4.733, 6.631, 6.092], [7.141, 9.727, 5.981], [0.053, 5.38, 7.236], [8.086, 6.744, 5.569]]}}, "structure_relaxed_by_dft": {"cubic_cell_side_angstrom": 11.171, "positions_angstrom": {"Hf": [[6.429, 3.224, 6.251], [3.709, 0.509, 6.678], [3.363, 1.066, 2.871], [3.078, 3.622, 5.783]], "La": [[7.527, 8.485, 1.907], [1.923, 1.269, 10.94], [5.707, 6.763, 10.335], [0.488, 2.804, 2.983], [2.661, 7.985, 1.304], [7.364, 0.734, 2.844], [10.785, 9.098, 6.283], [2.558, 8.827, 8.707], [10.438, 6.146, 1.181]], "O": [[4.692, 2.158, 6.351], [9.013, 10.203, 2.342], [6.18, 0.488, 9.703], [0.153, 9.742, 4.189], [5.125, 7.551, 1.552], [7.619, 4.759, 5.475], [1.696, 10.173, 6.908], [6.312, 10.39, 1.367], [3.341, 4.192, 7.714], [0.161, 6.88, 5.616], [8.999, 2.363, 9.87], [6.67, 4.346, 7.837], [9.887, 3.915, 7.943], [7.155, 6.163, 1.314], [6.51, 7.65, 6.474], [8.74, 8.598, 5.309], [3.94, 8.229, 5.179], [11.105, 11.152, 0.562], [10.212, 8.648, 8.78], [7.108, 4.63, 10.329], [2.008, 1.802, 6.63], [7.85, 1.81, 7.18], [9.277, 6.243, 7.084], [3.548, 5.615, 2.515], [0.831, 4.656, 9.045], [4.993, 4.529, 5.596], [1.467, 5.55, 0.865], [5.114, 4.597, 0.843], [3.049, 0.374, 8.6], [3.578, 9.8, 2.591], [9.317, 8.245, 11.159], [4.087, 9.22, 10.505], [9.902, 3.395, 4.646], [9.079, 10.603, 10.073], [6.047, 6.619, 4.156], [5.179, 10.365, 6.285], [1.058, 4.339, 5.816], [7.554, 2.489, 4.563], [6.339, 9.433, 3.993], [9.74, 5.073, 10.377], [8.845, 6.119, 3.647], [6.563, 4.242, 2.893], [0.597, 2.028, 9.079], [1.422, 0.572, 2.456], [10.494, 0.513, 6.906], [2.988, 5.73, 5.218], [1.55, 6.673, 7.97], [10.144, 1.055, 3.595], [2.738, 2.62, 4.065], [1.24, 8.345, 10.536], [0.293, 5.132, 3.156], [4.017, 0.569, 0.715], [0.792, 10.599, 9.389], [8.16, 0.009, 5.143], [6.737, 8.956, 10.488], [7.73, 7.001, 9.034], [0.103, 8.876, 1.52], [6.896, 2.161, 0.933], [4.173, 6.742, 8.092], [1.67, 7.587, 3.328], [5.175, 0.62, 3.54], [0.19, 2.987, 0.427], [3.432, 6.21, 10.572], [8.899, 3.956, 1.862], [2.781, 2.82, 1.588], [2.878, 3.74, 10.256], [7.82, 9.981, 7.918], [3.119, 11.147, 4.786]], "Ta": [[8.387, 8.761, 9.38], [2.68, 5.353, 8.943], [10.894, 10.56, 2.624], [5.296, 10.605, 11.02], [5.443, 5.927, 2.53], [10.882, 9.523, 10.76], [1.024, 0.642, 7.803], [7.097, 3.964, 0.905], [10.625, 3.392, 9.921], [1.335, 6.151, 4.351], [3.066, 4.521, 0.803], [4.435, 9.796, 4.237], [8.426, 4.237, 3.773]], "Zr": [[8.026, 0.817, 9.015], [9.266, 1.568, 5.557], [8.299, 5.032, 8.665], [4.73, 6.569, 6.076], [7.097, 9.702, 5.969], [0.036, 5.358, 7.191], [8.066, 6.744, 5.515]]}}, "run_times": ["melt and quench on the learned potential PET-MAD-S 1.6 (with VASP's single points, to correct its pressure), 6 runs (98 to 102 atoms): 7,442 to 8,157 s each on 4 vCPUs (AMD EPYC).", "r²SCAN+rVV10 relaxation in VASP, 6 runs (98 to 102 atoms): 381 to 1,993 s each on 16 vCPUs (AMD EPYC, Intel Xeon).", "r²SCAN response to a field in VASP, 4 runs (98 to 101 atoms): 2,473 to 5,495 s each on 16 vCPUs (AMD EPYC, Intel Xeon).", "r²SCAN+rVV10 force constants in VASP, 4 runs (98 to 101 atoms): 1,104 to 3,731 s each on 16 vCPUs (AMD EPYC).", "r²SCAN+rVV10 elastic constants in VASP, with no result: 1,996 s on 16 vCPUs (AMD EPYC).", "HSE06 levels in VASP, 4 runs (98 to 101 atoms): 458 to 564 s each on 16 vCPUs (AMD EPYC).", "r²SCAN optical spectrum in VASP, 4 runs (98 to 101 atoms): 993 to 1,176 s each on 16 vCPUs (AMD EPYC).", "r²SCAN response to a field in VASP (again, by damped steps, as the Born charges had missed their sum rule) (98 atoms): 3,459 s on 16 vCPUs (AMD EPYC).", "r²SCAN+rVV10 elastic constants in VASP, 5 runs (98 to 102 atoms): 1,514 to 2,356 s each on 16 vCPUs (AMD EPYC, Intel Xeon)."]}